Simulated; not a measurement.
{"property": "core-level binding energies and their shifts (XPS)", "surface": "α-cristobalite SiO₂(101) with 4.9 single silanols per nm²", "species": "What this step leaves on the surface.", "step": "First ligand exchange, on α-cristobalite SiO₂(101) with 4.9 single silanols per nm²: P(NMe₂)₃ binds at O–H and loses NMe₂ as HNMe₂", "equation": "O–H* + P(NMe₂)₃ → O–P(NMe₂)₂* + HNMe₂", "notation": "A star marks what is bound to the surface. NMe₂ is dimethylamido.", "molecules": ["P(NMe₂)₃, tris(dimethylamino)phosphine", "HNMe₂, dimethylamine"], "structure_from": "r²SCAN+rVV10 in our DFT code relaxed it, after a search with a learned potential. In that functional the step's energy is -1.02 eV, where a negative one is downhill. That doesn't show that the step occurs, and the product may have lower forms.", "series": ["Core levels after a step on several surfaces: P(NMe₂)₃ binds at X–H and loses NMe₂ as HNMe₂, changing the surface", "Core levels after a step on α-cristobalite SiO₂(101) with 4.9 single silanols per nm²: M(NMe₂)₃ binds at O–H and loses NMe₂ as HNMe₂, changing the central atom M", "Core levels after a step on α-cristobalite SiO₂(101) with 4.9 single silanols per nm²: PL₃ binds at O–H and loses L as HL, changing the ligand L"], "slab": "The slab was cut from the bulk crystal, with two sheets of tetrahedra. Its lowest layers are held at the bulk's places, and their cut bonds are capped with H. Its top was annealed with the learned potential PET-MAD-S 1.6, and r²SCAN+rVV10 then chose among several forms. Here its cell has 64 O, 32 Si, 27 H, P, 4 C and 2 N in all, on 1.63 nm², which makes 0.61 of the added species per nm².", "definition": "A binding energy is the energy that takes one electron out of that atom's core shell, with the other electrons relaxed and the nuclei held, as in the main line of an X-ray photoelectron spectrum (XPS). It counts from the clean face's vacuum level, with the substrate's own lines held where they are on the clean face, as spectra are aligned in practice. A measured spectrum counts from the sample's Fermi level, and so lies several eV lower, so it's the distances between the lines here, the substrate's included, that compare with one. A shift is this line less the other, so that a positive one is a higher binding energy. Its initial-state part is the change in the depth of the shell's Kohn–Sham level without a hole, and its final-state part is the rest, which is negative where the hole is better screened. Satellites, multiplets and vibrations are left out.", "method": "Plane-wave PAW DFT in VASP 6.6.1, in r²SCAN, HSE06 and PBEsol, all on that one structure, with a cutoff of 450 eV, real-space projectors, Gaussian smearing of 0.05 eV, the Γ point, and the Coulomb kernel cut off across the vacuum. The PAW files are O, Si_GW, H, P_GW, C and N_GW. Each energy is the difference of two self-consistent total energies, with and without the hole (ΔSCF). The hole is spherical and has no spin, and the rest of the core is frozen. The runs have no spin. The electron leaves the slab. Our own classical correction turns the thin slab, with a hole in every cell, into a thick solid with one hole. It treats the hole as a charge in a layered dielectric (after Komsa and Pasquarello, Phys. Rev. Lett. 110, 095505, 2013), whose permittivity is the slab's own answer to a field in r²SCAN. With a hole the bands' fillings are held, with few or no empty bands, so VASP's warnings of too few bands and of their order are expected. The energy is minimised until a step gains under 3 meV, or for at most 16 steps (twice, if those still gain over 30), in PBEsol from the ground state's orbitals, and then in each other functional from the last one's. That aims at the state which grows out of the ground state, though where the hole pulls an empty level down, electrons can drift into it. Charges are Bader's, from critic2, and count the hole's own. They're only a rough guide to a shift, since a hole makes its atom's basin swell, and the border between two atoms of one element moves easily. So a species' gain of Bader electrons overstates what the hole draws from the slab, most of all where its atom is bonded to the surface. A bond here is a distance within about 0.4 Å of the sum of two covalent radii.", "scale": "The calculation gives only differences, so each functional is made to match one measured line of each element, which no shift depends on: P 2p3/2 at 137.04 eV in PH3 gas (our estimate from the 136.87 eV of Perry et al., 1974, on a later calibration); N 1s at 405.52 eV in NH3 gas (as given by Jana and Herbert, 2023); C 1s at 290.84 eV in CH4 gas (as given by Wang and Chong, 2025); O 1s at 539.9 eV in H2O gas (as given by Ozaki et al., 2016); Si 2p3/2 at 107.1 eV in SiH4 gas (our estimate from the 107.3 eV that Ozaki et al., 2016 give for Si 2p, which we take for the doublet's centre).", "known_errors": "Our lab check was on OH, water and small molecules on oxides, half of them on TiO₂. r²SCAN missed 14 measured shifts between two lines of one element in one sample by 0.30 eV on average, or 11% of their mean size (HSE06 by 0.31 eV and PBEsol by 0.29 eV), and by 1.1 at most, and had the right sign in 14 of the 14 of 0.2 eV or more. It missed 4 distances between lines of unlike elements by 0.34 eV on average, or 0.16% (HSE06 by 0.26 eV and PBEsol by 0.53 eV), and by 0.5 at most. That met our own marks. It had no case like this one, with such a species on this sort of substrate, so these values' errors may be larger. On the molecules by which we chose the PAW files, r²SCAN's shifts differed on average from those of all-electron PySCF, whose whole core relaxes, by 0.25 eV for P (7%; 6 molecules; 0.10 eV in the final-state part alone), 0.04 eV for N (1%; 8 molecules; 0.02 eV in the final-state part alone), 0.05 eV for C (1%; 10 molecules; 0.03 eV in the final-state part alone), 0.03 eV for O (2%; 8 molecules; 0.05 eV in the final-state part alone) and 0.18 eV for Si (7%; 6 molecules; 0.11 eV in the final-state part alone). In tests on a few insulators and semiconductors, a line moved by 0.03 eV on average and 0.16 at most with the holes twice as far apart, at the same coverage (21 holes, in PBEsol); by 0.03 eV on average and 0.10 at most with a thicker slab (9 holes, in PBEsol); by 0.01 eV on average and 0.08 at most with a finer k-mesh (15 holes, in PBEsol); by 0.03 eV on average and 0.13 at most with a cutoff of 600 eV and exact projectors (9 holes, in r²SCAN). Between our thin slabs of one compound, the distance of the substrate's own lines from each other varies by up to about 0.4 eV (0.7 in SrTiO₃). No shift of a surface species from a free molecule was checked against measurements, and such a one also has the error of the face's vacuum level. The lines are for this coverage, and include the field of the species in the other cells. In three PBEsol tests outside metals, a quarter of the coverage moved a line by 0.14 to 0.37 eV, or 14 to 27% of the species' change to the vacuum level. A line also depends on its structure: bonds 0.02 Å shorter moved one molecule's Hf 4f by 0.22 eV.", "substrate": {"about": "Its own lines are of a hole on one atom near the clean slab's middle, which is only 4 Å under its outermost atoms, moved by their initial-state shifts to the mean of that element's atoms there.", "binding_energy_eV": {"Si 2p3/2": {"r²SCAN": 108.64, "HSE06": 108.69, "PBEsol": 108.4}, "O 1s": {"r²SCAN": 537.97, "HSE06": 537.95, "PBEsol": 537.94}}, "electronic_permittivity_in_the_slab's_middle_in_r²SCAN": 2.2, "change_of_the_vacuum_level_from_the_clean_face's_in_r²SCAN_eV": -0.61}, "lines": [{"line": "P 2p3/2", "atom": "P1", "which_is": "P in C4H12N2P, bonded to 2 N, and to O of the surface", "atoms_like_it_with_itself": 1, "bond_lengths_ang": {"N": [1.67, 1.72], "surface O": [1.63]}, "height_over_the_clean_face's_outermost_heavy_atom_ang": 1.0, "binding_energy_eV": {"r²SCAN": 137.8, "HSE06": 137.92, "PBEsol": 137.69}, "shifts": [{"from": "free P(NMe2)3's P bonded to 3 N", "eV": {"r²SCAN": 1.43, "HSE06": 1.43, "PBEsol": 1.35}, "initial-state_part_in_r²SCAN_eV": 1.96, "final-state_part_in_r²SCAN_eV": -0.53}], "in_r²SCAN": {"bader_charge_without_and_with_the_hole_e": [2.19, 1.84], "species'_gain_of_bader_electrons_with_the_hole": 0.36, "correction_for_the_hole's_images_already_included_eV": 2.18}}, {"line": "N 1s", "atom": "N2", "which_is": "N in C4H12N2P, bonded to 2 C and P", "atoms_like_it_with_itself": 2, "bond_lengths_ang": {"C": [1.46, 1.46], "P": [1.67]}, "height_over_the_clean_face's_outermost_heavy_atom_ang": 1.6, "binding_energy_eV": {"r²SCAN": 404.7, "HSE06": 404.72, "PBEsol": 404.81}, "shifts": [{"from": "free P(NMe2)3's N bonded to 2 C and P", "eV": {"r²SCAN": 0.76, "HSE06": 0.76, "PBEsol": 0.72}, "initial-state_part_in_r²SCAN_eV": 1.34, "final-state_part_in_r²SCAN_eV": -0.58}], "in_r²SCAN": {"bader_charge_without_and_with_the_hole_e": [-1.55, -1.32], "species'_gain_of_bader_electrons_with_the_hole": 0.13, "range_of_the_like_atoms'_initial-state_shifts_from_this_one_eV": [0.0, 0.2], "correction_for_the_hole's_images_already_included_eV": 2.21}}, {"line": "C 1s", "atom": "C3", "which_is": "C in C4H12N2P, bonded to 3 H and N", "atoms_like_it_with_itself": 4, "bond_lengths_ang": {"H": [1.09, 1.09, 1.1], "N": [1.46]}, "height_over_the_clean_face's_outermost_heavy_atom_ang": 2.0, "binding_energy_eV": {"r²SCAN": 291.53, "HSE06": 291.55, "PBEsol": 291.47}, "shifts": [{"from": "free P(NMe2)3's C bonded to 3 H and N", "eV": {"r²SCAN": 0.54, "HSE06": 0.55, "PBEsol": 0.51}, "initial-state_part_in_r²SCAN_eV": 0.98, "final-state_part_in_r²SCAN_eV": -0.44}], "in_r²SCAN": {"bader_charge_without_and_with_the_hole_e": [0.37, -0.74], "species'_gain_of_bader_electrons_with_the_hole": 0.09, "range_of_the_like_atoms'_initial-state_shifts_from_this_one_eV": [-0.05, 0.2], "correction_for_the_hole's_images_already_included_eV": 2.25}}, {"line": "O 1s", "atom": "O4", "which_is": "surface O bonded to Si, and to P of the species", "atoms_like_it_with_itself": 1, "bond_lengths_ang": {"Si": [1.63], "species P": [1.63]}, "height_over_the_clean_face's_outermost_heavy_atom_ang": -0.4, "binding_energy_eV": {"r²SCAN": 538.03, "HSE06": 537.98, "PBEsol": 538.03}, "shifts": [{"from": "the substrate's own line", "eV": {"r²SCAN": 0.06, "HSE06": 0.03, "PBEsol": 0.09}, "initial-state_part_in_r²SCAN_eV": 0.46, "final-state_part_in_r²SCAN_eV": -0.4}], "in_r²SCAN": {"bader_charge_without_and_with_the_hole_e": [-1.6, -0.92], "correction_for_the_hole's_images_already_included_eV": 2.09}}], "agreement_of_the_functionals": {"shifts_whose_sign_they_agree_on": 3, "shifts_whose_sign_they_disagree_on": 0, "other_shifts_within_0.1_eV_of_zero_in_one_or_more": 1, "their_mean_span": "0.06 eV, or 8% of the shifts' mean size"}, "clean_face's_top_atoms'_binding_energies_in_r²SCAN_eV": ["O bonded to H and Si, 0.3 Å deep: 538.52", "O bonded to 2 Si, 1.3 Å deep: 538.13", "O bonded to 2 Si, 1.9 Å deep: 538.04", "O bonded to 2 Si, 2.9 Å deep: 537.98"], "structure": {"about": "In Å, with z along the outward normal. The atoms with lines are numbered, and the rest of the species and the slab's nearest atoms follow.", "cell_ang": [[12.857, 0.0, 0.0], [-2.052, 12.692, 0.0], [0.0, 0.0, 22.0]], "atoms": ["P1 0.00 0.00 0.00", "N2 -0.60 -1.42 0.63", "C3 0.35 -2.44 1.07", "O4 -0.83 0.15 -1.39", "C -1.95 -1.93 0.42", "H -2.40 -2.23 1.37", "H -1.92 -2.81 -0.24", "H -2.58 -1.18 -0.04", "H 0.38 -3.28 0.37", "H 0.06 -2.82 2.06", "H 1.35 -2.02 1.14", "C -2.21 1.36 0.91", "N -0.75 1.35 0.75", "C -0.07 1.76 1.98", "H -2.69 1.12 -0.03", "H -2.54 0.66 1.68", "H -2.52 2.36 1.21", "H -0.33 1.12 2.83", "H 1.01 1.74 1.83", "H -0.37 2.79 2.22", "Si -0.79 -0.60 -2.84", "H -0.71 2.80 -0.45", "H 2.17 0.22 -0.48", "H -3.20 3.36 -1.04", "O -0.13 0.43 -3.89", "O -2.28 -1.02 -3.25", "O 0.07 -1.97 -2.75", "O -1.03 -4.34 -2.27", "O -1.07 3.62 -0.87", "H 3.18 -2.15 -1.11", "O -4.13 3.31 -1.31", "O -3.57 1.21 -2.86", "O -4.73 -1.10 -2.27", "O 3.15 -3.10 -1.23", "O 3.06 0.27 -0.90", "Si 0.63 1.86 -3.81", "Si -2.32 -5.32 -2.35", "O 1.79 1.83 -2.67", "O -2.64 -6.02 -0.92", "O -3.61 -4.43 -2.73", "Si -3.75 -0.33 -3.29", "O -0.40 3.03 -3.40", "Si -4.38 2.61 -2.77"]}, "run_times": ["the ground state of a slab in VASP, in PBEsol and then r²SCAN and then HSE06, with its answer to a field (130 atoms): 1,351 s on 16 vCPUs (Intel Xeon).", "a core hole of a slab in VASP, in PBEsol and then r²SCAN and then HSE06, 4 runs (130 atoms): 743 to 905 s each on 16 vCPUs (Intel Xeon)."]}